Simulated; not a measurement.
{"formula": "SrBi2Nb2O9", "space_group": "Cmc2_1", "property": "the gap in a hybrid made for molecules, with unscreened exchange at long range", "method": {"name": "a long-range corrected hybrid, starting from the crystal as relaxed in r²SCAN", "program": "dft", "settings": {"hybrid": "CAM-B3LYP"}, "run_in": "CAM-B3LYP", "as_run": ["The DFT code calculated the crystal as relaxed in r²SCAN, with no atom moved, in CAM-B3LYP, which has 19% exact exchange at short range and 65% at long range, with parameters fitted to molecules."], "in_general": "CAM-B3LYP (Yanai et al., 2004) and LC-ωPBE (Vydrov and Scuseria, 2006) lack a crystal's screening. Spin–orbit coupling and zero-point motion are left out. Allowing for those, in our tests CAM-B3LYP's gaps were 1 to 3 eV too wide in semiconductors and main-group oxides, and LC-ωPBE's 4 to 5, reaching 5 and 7 with partly filled d shells. CAM-B3LYP was within about 1 eV in alkali halides and alkaline-earth fluorides. The DFT code gives the levels and the moments. Our own scripts find the band edges, taking levels between the k-mesh's points from a like hybrid of shorter range.", "caveats": ["Spin–orbit coupling, which is left out, may narrow this gap. In our tests on 266 insulators with bismuth, pooled over methods from PBE and r²SCAN to hybrids and G₀W₀, it took 0.45 eV off the gap in the median, and up to 1.7."]}, "notes": ["The DFT code calculated the crystal as relaxed in r²SCAN, with no atom moved, in CAM-B3LYP, which has 19% exact exchange at short range and 65% at long range, with parameters fitted to molecules."], "structure": {"cell": {"a": 24.981, "b": 5.573, "c": 5.591}, "sites": [["Sr", "4a", 0, 0.25, 0], ["Bi", "8b", 0.1998, 0.2188, 0.078], ["Nb", "8b", 0.0835, 0.2504, 0.4966], ["O", "4a", 0, 0.297, 0.4636], ["O", "8b", 0.0675, 0.0188, 0.7378], ["O", "8b", 0.0847, 0.4754, 0.1987], ["O", "8b", 0.1567, 0.1833, 0.4613], ["O", "8b", 0.2501, 0.479, 0.2829]], "relaxed_in": "r²SCAN", "starting_structure": "a calculated one from the Materials Project"}, "values": {"band_gap_by_CAM-B3LYP_in_eV": 6.61}, "notes_on_the_results": {"notes": ["Band gap (CAM-B3LYP): 6.61 eV, direct, at the zone-boundary point k = (1, 0, 0). Spin–orbit coupling, which is left out, may narrow this gap. In our tests on 266 insulators with bismuth, pooled over methods from PBE and r²SCAN to hybrids and G₀W₀, it took 0.45 eV off the gap in the median, and up to 1.7. r²SCAN's own gap is 2.82 eV, and direct. Here k is in the reciprocal axes of the conventional cell."]}, "run_times": {"this_calculation": ["CAM-B3LYP single point (28 atoms, 36 k-points): 1.8 min on 16 vCPUs (AMD EPYC).", "The DFT code, double-range-separated hybrid single point with band energies, 2 runs (28 atoms, 36 k-points): 2.7 min (bands at 3 k-points) and 4.7 min (bands at 1 k-point) on 16 vCPUs.", "Together these used 2.4 vCPU-hours."]}}